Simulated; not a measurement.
{"material": "amorphous SiO₂/largely crystalline HfO₂ with an oxide layer of 75% Ho and 25% U", "family": "dipole layers between amorphous silica and largely crystalline hafnia", "design": {"dopant": "U", "codopant": "Ho", "share": 75}, "added_cations_1e14_per_cm2": {"Ho": 5.44, "U": 1.81}, "method": "Learned potentials made this structure. NEP89 quenched the two films, and PET-MAD relaxed them, and then, with every mass set to 25 u, melted the middle of the stack at 5000 K, held it at 3200 K for 4.5 ps, cooled it to 1400 K in 9 ps and then to 100 K, and relaxed it. r²SCAN in our DFT code at 500 eV (PAW, Γ point, dipole correction) then relaxed it for up to 12 steps, towards 0.12 eV/Å. Atoms tagged 0 stayed where the potentials put them, and those tagged 2 moved as one body. The undoped stacks' and crystalline oxides' values were calculated beforehand in our DFT code, with the same PAW files. A threshold shift is the vacuum step of a blank, which is the same stack with a layer of HfO₂, less this stack's. The learned potential is poor for open 4f shells, so it melted Y in place of Ho, and only the DFT relaxation tells the two apart. There Ho is trivalent, with its 4f electrons held in the core, so their levels are left out of the gap.", "check_against_measurements": "This method missed its check: for six elements, differences between mean shifts were 0.32 V off, where 0.25 was allowed and predicting no change gives 0.44. That supports a large change's direction, and not its size. The other quantities are unchecked. No measured shift was compared for Ho. No measured shift was compared for U.", "limits": "There is no silicon channel, gate metal or fixed charge, and the layer was put at the interface by hand. The potentials have no explicit long-range electrostatics. PET-MAD's energies favour large dipoles more than r²SCAN's do, so it probably exaggerates differences between layers. The slab's free faces can set its gap. The melt's height is fixed by an assumed volume for each oxide, which the added thickness mostly repeats.", "note": "This is one small glass. Its step scatters from glass to glass by 0.6 to 1.2 V, depending on the layer, so only the mean of many is a prediction. A state's shares are as our DFT code divides it among the atoms, and another division would give other shares.", "caution": "Some of these results are doubtful; see the notes after them.", "zero_of_the_shifts": "The blank only adds HfO₂ to HfO₂, which should shift nothing, yet its vacuum step lies 0.26 ± 0.05 V from that of the stack with no layer, for an unknown cause. So the zero of these shifts is unsure by about that much, and those from the blank were mostly more negative than the measured ones. This layer's mean shift is negative from the blank and positive from the stack with no layer, so the calculation doesn't show which way it moves a threshold.", "threshold_shift_of_all_cells_V": {"mean": -0.225, "standard_error": 0.073, "cells": 126, "mean_from_the_stack_with_no_layer": 0.042}, "r2SCAN": {"vacuum_step_hafnia_less_silica_eV": -2.333, "slab_gap_eV": 1.357, "highest_filled_state_shares": {"O": 0.96, "Si": 0.03, "Hf": 0.0, "U": 0.0, "Ho": 0.01}, "lowest_empty_state_shares": {"O": 0.12, "Si": 0.0, "Hf": 0.01, "U": 0.87, "Ho": 0.0}, "threshold_shift_V": 0.688, "largest_force_left_eV_per_angstrom": 0.317, "dopants": {"Ho": {"effective_coordination_number": 5.35, "oxygen_bond_angstrom": 2.25, "share_of_its_oxygens_on_Si": 0.5, "share_of_its_oxygens_on_Hf": 0.7}, "U": {"effective_coordination_number": 5.07, "oxygen_bond_angstrom": 2.077, "share_of_its_oxygens_on_Si": 0.17, "share_of_its_oxygens_on_Hf": 0.83}}, "Si_O_Si_bridges": 39, "oxygens_on_one_Si": 18, "O_O_bonds": 0}, "structure_from_the_learned_potentials": {"cell_angstrom": [10.5, 10.5, 30.0], "elements": "O O O O O O Si Si Si O O O Si O Si Si Si Si O O O O O Si O O O Si O O Si O O O Si O O O Si O O Si O O O O O Si Si O Si O O O O O Si O O Si O Si O Si Si Si O O Si O O O O Hf Hf O Hf Hf O O Hf O O O Hf O O O O O O O Hf O Hf O O O O O Hf Hf O O O Hf Hf Hf O Hf O Hf O O O Hf O Hf O O O O O Hf O O O O O Hf O O Hf O Hf O O O Hf O O Hf Hf O O O O O O O O O O U Ho O Ho U Ho O Ho Ho O Ho O O O", "tags": "11001100000011010001100001110101101101101100000100001011100001010101011112222112122221212122212121222122211211112112121221211112221211111111221211111111111111111111111", "positions_angstrom": [[2.538, 1.782, 15.132], [0.527, 6.389, 12.318], [2.245, 6.961, 6.271], [9.739, 0.756, 5.484], [0.32, 1.33, 11.223], [6.999, 10.019, 10.579], [4.377, 3.445, 7.052], [8.325, 4.834, 6.833], [2.793, 5.748, 7.2], [3.972, 4.904, 6.42], [1.731, 2.239, 9.123], [9.006, 8.667, 5.812], [4.113, 1.377, 11.793], [4.043, 0.587, 13.184], [6.05, 4.673, 9.061], [7.736, 9.591, 12.007], [5.438, 9.182, 6.889], [8.047, 7.608, 6.609], [8.058, 1.578, 7.255], [0.452, 0.334, 14.837], [3.544, 7.404, 11.028], [2.16, 9.079, 8.022], [0.265, 2.458, 7.061], [9.608, 6.411, 8.844], [4.755, 3.789, 8.613], [6.582, 4.08, 10.463], [9.235, 4.67, 12.713], [0.347, 10.231, 11.507], [3.973, 8.956, 6.214], [4.051, 4.899, 10.912], [6.451, 1.424, 7.133], [5.158, 2.59, 11.946], [2.406, 6.258, 14.825], [10.213, 9.863, 7.692], [10.299, 5.144, 11.574], [0.743, 3.937, 11.005], [1.187, 9.284, 5.614], [5.63, 6.213, 9.446], [6.316, 4.432, 14.369], [9.506, 5.06, 7.946], [9.478, 5.87, 10.35], [0.926, 1.791, 15.416], [5.422, 9.258, 8.532], [1.712, 4.614, 7.671], [3.032, 2.526, 6.939], [6.487, 8.022, 6.482], [5.645, 2.652, 6.421], [4.087, 6.333, 9.99], [9.346, 2.083, 6.395], [3.34, 6.514, 8.512], [2.411, 8.58, 6.486], [6.914, 4.845, 7.68], [7.633, 8.029, 12.37], [8.411, 7.38, 8.218], [0.675, 9.465, 10.133], [7.255, 0.049, 13.209], [1.367, 2.456, 10.706], [0.404, 7.352, 8.615], [8.251, 6.157, 5.896], [1.647, 2.975, 7.694], [6.047, 0.08, 6.329], [1.203, 5.781, 15.834], [5.942, 1.275, 8.666], [5.353, 4.137, 11.572], [10.173, 9.781, 6.071], [5.742, 10.444, 9.63], [8.738, 3.546, 5.911], [4.497, 0.36, 10.586], [0.667, 8.96, 8.636], [7.545, 5.464, 14.773], [1.537, 9.718, 12.538], [5.193, 4.236, 15.491], [10.182, 5.562, 15.275], [1.944, 4.497, 22.983], [8.941, 4.49, 22.989], [0.192, 0.355, 22.691], [0.197, 7.08, 24.084], [7.159, 8.313, 20.463], [0.346, 8.247, 14.52], [7.195, 5.606, 22.704], [2.557, 10.35, 14.222], [7.195, 0.357, 22.698], [5.446, 5.936, 24.515], [0.176, 3.077, 22.5], [3.693, 1.827, 24.084], [7.178, 3.035, 14.166], [1.942, 0.687, 24.501], [5.335, 1.949, 20.266], [5.44, 3.125, 24.469], [0.477, 6.562, 19.548], [1.952, 8.38, 24.447], [3.711, 8.329, 22.496], [0.188, 1.828, 24.083], [9.094, 10.449, 16.882], [3.702, 7.082, 24.084], [1.982, 4.209, 20.888], [8.948, 8.377, 24.461], [8.446, 8.401, 15.384], [1.948, 5.94, 24.507], [1.935, 3.127, 24.45], [5.447, 9.742, 22.98], [9.291, 1.82, 17.909], [8.944, 0.682, 24.509], [3.696, 0.357, 22.689], [5.452, 8.378, 24.459], [6.98, 3.266, 20.292], [3.676, 3.128, 20.289], [5.446, 4.491, 22.992], [8.681, 2.546, 16.139], [2.252, 0.465, 18.209], [8.988, 9.498, 20.846], [9.04, 5.601, 18.961], [5.438, 0.682, 24.507], [8.678, 6.958, 20.457], [10.042, 1.408, 19.735], [7.191, 1.828, 24.091], [3.851, 1.483, 17.634], [8.943, 9.741, 22.982], [8.7, 7.175, 17.772], [8.95, 5.935, 24.513], [3.701, 3.078, 22.503], [10.005, 3.806, 18.553], [3.699, 5.604, 22.699], [7.129, 8.325, 16.915], [2.181, 9.728, 16.417], [4.104, 4.136, 18.56], [8.929, 4.114, 20.828], [8.934, 3.125, 24.467], [7.189, 3.075, 22.506], [1.945, 9.746, 22.976], [7.444, 1.978, 18.769], [0.193, 5.603, 22.698], [5.174, 5.815, 18.79], [2.141, 1.871, 19.754], [3.832, 8.369, 20.291], [5.369, 4.436, 20.841], [5.599, 7.073, 20.307], [7.088, 9.217, 18.721], [0.313, 3.08, 20.325], [5.475, 9.574, 20.854], [0.191, 8.328, 22.498], [7.199, 7.082, 24.091], [9.068, 3.931, 14.643], [7.201, 8.326, 22.501], [0.818, 1.684, 17.074], [1.799, 4.553, 16.665], [6.237, 10.121, 16.46], [3.734, 9.684, 18.795], [1.941, 9.135, 20.816], [2.703, 2.141, 11.532], [3.47, 8.626, 14.417], [0.535, 9.419, 18.437], [0.284, 2.942, 14.538], [10.428, 9.011, 16.215], [2.378, 7.413, 12.826], [7.124, 4.88, 18.924], [8.95, 6.999, 13.64], [0.026, 8.305, 20.167], [7.365, 0.916, 15.05], [5.723, 4.927, 12.934], [3.312, 7.767, 16.439], [3.534, 3.353, 16.456], [9.377, 9.816, 11.955], [5.654, 0.466, 18.606], [5.564, 7.042, 17.147], [1.12, 7.185, 16.78], [3.492, 6.979, 18.88]]}, "structure_after_r2SCAN": {"cell_angstrom": [10.5, 10.5, 30.0], "elements": "O O O O O O Si Si Si O O O Si O Si Si Si Si O O O O O Si O O O Si O O Si O O O Si O O O Si O O Si O O O O O Si Si O Si O O O O O Si O O Si O Si O Si Si Si O O Si O O O O Hf Hf O Hf Hf O O Hf O O O Hf O O O O O O O Hf O Hf O O O O O Hf Hf O O O Hf Hf Hf O Hf O Hf O O O Hf O Hf O O O O O Hf O O O O O Hf O O Hf O Hf O O O Hf O O Hf Hf O O O O O O O O O O U Ho O Ho U Ho O Ho Ho O Ho O O O", "tags": "11001100000011010001100001110101101101101100000100001011100001010101011112222112122221212122212121222122211211112112121221211112221211111111221211111111111111111111111", "positions_angstrom": [[2.305, 1.93, 14.847], [0.524, 6.32, 12.282], [2.245, 6.961, 6.271], [9.739, 0.756, 5.484], [0.226, 1.308, 11.185], [7.125, 10.04, 10.429], [4.377, 3.445, 7.052], [8.325, 4.834, 6.833], [2.793, 5.748, 7.2], [3.972, 4.904, 6.42], [1.731, 2.239, 9.123], [9.006, 8.667, 5.812], [4.146, 1.422, 11.818], [4.252, 0.752, 13.319], [6.05, 4.673, 9.061], [7.719, 9.6, 11.9], [5.438, 9.182, 6.889], [8.047, 7.608, 6.609], [8.058, 1.578, 7.255], [0.31, 0.38, 14.474], [3.557, 7.451, 11.005], [2.16, 9.079, 8.022], [0.265, 2.458, 7.061], [9.608, 6.411, 8.844], [4.755, 3.789, 8.613], [6.51, 4.111, 10.509], [9.094, 4.703, 12.586], [0.304, 10.216, 11.482], [3.973, 8.956, 6.214], [3.909, 4.908, 10.802], [6.451, 1.424, 7.133], [5.029, 2.748, 12.019], [2.272, 6.297, 14.741], [10.213, 9.863, 7.692], [10.277, 5.096, 11.534], [0.725, 3.873, 11.023], [1.187, 9.284, 5.614], [5.626, 6.213, 9.464], [6.077, 4.799, 14.252], [9.506, 5.06, 7.946], [9.468, 5.868, 10.341], [0.688, 1.849, 15.086], [5.422, 9.258, 8.532], [1.712, 4.614, 7.671], [3.032, 2.526, 6.939], [6.487, 8.022, 6.482], [5.645, 2.652, 6.421], [4.072, 6.37, 9.961], [9.346, 2.083, 6.395], [3.34, 6.514, 8.512], [2.411, 8.58, 6.486], [6.914, 4.845, 7.68], [7.476, 8.065, 12.255], [8.411, 7.38, 8.218], [0.623, 9.451, 10.125], [7.192, 0.169, 12.985], [1.333, 2.394, 10.696], [0.404, 7.352, 8.615], [8.251, 6.157, 5.896], [1.647, 2.975, 7.694], [6.047, 0.08, 6.329], [0.981, 5.872, 15.684], [5.942, 1.275, 8.666], [5.224, 4.276, 11.538], [10.173, 9.781, 6.071], [5.784, 10.445, 9.604], [8.738, 3.546, 5.911], [4.628, 0.379, 10.687], [0.667, 8.96, 8.636], [7.392, 5.698, 14.628], [1.592, 9.745, 12.413], [4.986, 4.575, 15.412], [9.97, 5.623, 15.108], [1.657, 4.62, 22.528], [8.654, 4.614, 22.534], [-0.094, 0.478, 22.237], [-0.089, 7.203, 23.63], [6.904, 8.402, 20.002], [0.273, 8.27, 14.233], [6.909, 5.729, 22.25], [2.516, 10.437, 14.077], [6.909, 0.48, 22.243], [5.16, 6.06, 24.061], [-0.11, 3.2, 22.046], [3.407, 1.95, 23.629], [6.836, 3.384, 13.917], [1.656, 0.81, 24.046], [5.03, 2.068, 19.883], [5.154, 3.248, 24.014], [0.219, 6.606, 19.192], [1.666, 8.503, 23.993], [3.425, 8.452, 22.041], [-0.098, 1.952, 23.628], [8.86, 10.319, 16.718], [3.416, 7.205, 23.629], [1.687, 4.34, 20.431], [8.661, 8.5, 24.006], [8.372, 8.389, 15.092], [1.662, 6.063, 24.052], [1.649, 3.25, 23.996], [5.161, 9.865, 22.525], [8.922, 1.814, 17.5], [8.657, 0.805, 24.054], [3.41, 0.48, 22.235], [5.166, 8.502, 24.004], [6.674, 3.359, 19.877], [3.384, 3.273, 19.854], [5.16, 4.614, 22.537], [8.278, 2.394, 15.698], [1.955, 0.574, 17.902], [8.741, 9.59, 20.361], [8.744, 5.673, 18.598], [5.152, 0.805, 24.052], [8.443, 7.031, 20.152], [9.746, 1.503, 19.324], [6.905, 1.951, 23.636], [3.546, 1.648, 17.311], [8.656, 9.864, 22.527], [8.444, 7.418, 17.615], [8.664, 6.058, 24.058], [3.415, 3.201, 22.048], [9.633, 3.861, 18.093], [3.413, 5.727, 22.244], [6.933, 8.612, 16.531], [1.982, 9.857, 16.09], [3.851, 4.274, 18.15], [8.648, 4.26, 20.381], [8.648, 3.248, 24.012], [6.903, 3.198, 22.051], [1.659, 9.869, 22.521], [7.117, 2.059, 18.38], [-0.093, 5.726, 22.244], [4.978, 5.924, 18.285], [1.841, 1.976, 19.409], [3.575, 8.44, 19.858], [5.092, 4.556, 20.401], [5.374, 7.16, 19.819], [6.771, 9.43, 18.342], [0.018, 3.176, 19.868], [5.196, 9.661, 20.41], [-0.095, 8.451, 22.044], [6.913, 7.205, 23.636], [8.796, 3.993, 14.479], [6.915, 8.449, 22.046], [0.498, 1.681, 16.728], [1.491, 4.607, 16.516], [5.969, 10.336, 16.064], [3.47, 9.741, 18.347], [1.681, 9.2, 20.377], [2.632, 1.955, 11.572], [3.401, 8.701, 14.243], [0.375, 9.512, 18.12], [0.011, 3.029, 14.293], [10.206, 9.124, 15.836], [2.333, 7.445, 12.728], [6.857, 4.965, 18.476], [8.89, 7.014, 13.386], [-0.256, 8.354, 19.737], [6.362, 1.274, 14.416], [5.432, 5.248, 12.827], [3.094, 7.913, 16.259], [3.249, 3.539, 16.139], [9.388, 9.692, 12.017], [5.328, 0.606, 18.249], [5.385, 7.305, 16.78], [0.877, 7.308, 16.555], [3.249, 7.038, 18.452]]}, "notes_on_the_results": {"known_limit": "Where our DFT code holds a lanthanide's 4f shell in the core, it uses pslibrary's PAW files with an added f projector. That projector was set by agreement with VASP, so a repeat in VASP isn't wholly independent. "}, "run_times": ["melt and quench of 2 cells with the learned potential PET-MAD, 64 runs (167 atoms): 2,405 to 5,706 s each on 4 vCPUs (AMD EPYC, Intel Xeon).", "r²SCAN relaxation in our DFT code, 128 runs (167 atoms): 357 to 2,439 s each on 16 vCPUs (AMD EPYC, Intel Xeon).", "HSE06 single point in our DFT code, 4 runs (167 atoms): 671 to 1,507 s each on 16 vCPUs (AMD EPYC, Intel Xeon)."]}